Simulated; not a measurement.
{"formula": "CaYO(BO3)", "space_group": "Pnma", "property": "dielectric response", "method": {"name": "r²SCAN perturbation theory, at 0 K", "program": "dft", "known_error": "In our tests against measurements, in r²SCAN, electronic permittivities of main-group and closed-shell compounds were typically 4% too high (65 crystals), and static ones under 20 were 4% off (85, mostly measured at room temperature)."}, "notes": ["The indices and the reflectance, at normal incidence, hold well below the gap and above the vibrations, and the polarisability is by Clausius and Mossotti's relation. A single permittivity is a mean over directions, and the single index and the reflectance follow from the mean electronic permittivity. The principal indices are listed lowest first, and the birefringence is their spread.", "Tensors have x along a and y in the plane of a and b, and a Born tensor is that of the atom at its site's listed position, with a row for each direction of the field. An element's sites are numbered in the structure's order.", "The listed frequencies are harmonic, at Γ and transverse, with each degenerate set given once. Stability away from Γ wasn't calculated.", "The remaining notes are on the crystal's structure and ground state.", "The gap in r²SCAN is typically 20 to 30% too narrow, by our tests."], "values": {"static_permittivity": 10.1, "electronic_permittivity": 3.14, "ionic_permittivity": 6.97, "refractive_index": 1.77, "principal_refractive_indices": [1.747, 1.773, 1.793], "birefringence": 0.046, "reflectance_below_the_gap": 0.077, "electronic_polarisability_Å3_per_formula_unit": 8.91, "static_permittivity_tensor": [[8.38, 0, 0], [0, 11.0, 0], [0, 0, 11.0]], "electronic_permittivity_tensor": [[3.14, 0, 0], [0, 3.05, 0], [0, 0, 3.22]], "born_charges_e": [{"site": "Ca", "mean": 2.43, "tensor": [[2.53, 0, -0.26], [0, 2.27, 0], [-0.34, 0, 2.49]]}, {"site": "Y", "mean": 3.57, "tensor": [[3.3, 0, 0.41], [0, 4.01, 0], [0.36, 0, 3.41]]}, {"site": "B", "mean": 2.04, "tensor": [[2.74, 0, 0.43], [0, 0.44, 0], [0.25, 0, 2.94]]}, {"site": "O1", "mean": -2.3, "tensor": [[-1.99, 0, -0.11], [0, -2.64, 0], [-0.07, 0, -2.28]]}, {"site": "O2", "mean": -1.89, "tensor": [[-2.57, 0, -0.21], [0, -1.3, 0], [-0.2, 0, -1.81]]}, {"site": "O3", "mean": -1.97, "tensor": [[-1.93, 0, -0.64], [0, -1.53, 0], [-0.5, 0, -2.46]]}, {"site": "O4", "mean": -1.88, "tensor": [[-2.08, 0, 0.15], [0, -1.25, 0], [0.14, 0, -2.29]]}], "infrared_active_frequencies_cm-1": [108, 126, 142, 151, 177, 184, 196, 208, 236, 240, 255, 274, 308, 320, 326, 335, 424, 469, 472, 491, 528, 595, 601, 623, 629, 731, 922, 924, 1182, 1234, 1265, 1345], "permittivity_that_each_adds": [0.0, 0.03, 0.07, 0.0, 1.24, 1.42, 0.0, 0.16, 0.18, 0.08, 0.53, 0.89, 0.01, 0.4, 0.49, 0.05, 0.49, 0.32, 0.23, 0.01, 0.01, 0.0, 0.0, 0.0, 0.0, 0.05, 0.0, 0.0, 0.15, 0.11, 0.05, 0.01], "other_optical_frequencies_cm-1": [71, 107, 109, 119, 126, 130, 147, 150, 164, 173, 176, 188, 196, 203, 206, 216, 219, 222, 241, 253, 255, 257, 258, 272, 287, 312, 322, 332, 376, 398, 405, 425, 468, 468, 537, 546, 596, 602, 630, 631, 731, 731, 731, 920, 923, 1202, 1260, 1275, 1328], "highest_polar_longitudinal_frequency_cm-1": 1364}, "structure": {"cell": {"a": 10.445, "b": 3.58, "c": 9.599}, "sites": [["Ca", "4c", 0.0834, 0.25, 0.1698], ["Y", "4c", 0.1126, 0.25, 0.5875], ["B", "4c", 0.1997, 0.25, 0.8685], ["O", "4c", 0.0065, 0.25, 0.3856], ["O", "4c", 0.0676, 0.25, 0.8511], ["O", "4c", 0.2511, 0.25, 0.0006], ["O", "4c", 0.2761, 0.25, 0.7502]], "relaxed_in": "r²SCAN", "starting_structure": "a calculated one from the Materials Project"}, "ground_state": {"method": "r²SCAN", "program": "dft", "energy_above_hull_meV_per_atom": 0, "magnetic_order": "none"}, "notes_on_the_results": {"notes": ["Of the 6.97 that the ions add to the mean permittivity, 1.42 comes from the vibration at 184 cm⁻¹ (kinetic energy 73% O and 16% Ca), 1.24 from that at 177 cm⁻¹ (64% O and 27% Y) and 0.89 from that at 274 cm⁻¹ (51% O, 22% Y and 20% Ca). The polar vibrations' mean frequency, weighted by what each adds and taken over inverse squares, is 233 cm⁻¹.", "The lowest optical vibration's kinetic energy is 66% Y and 24% O, and the highest one's 73% B and 27% O.", "The structure's symmetry forbids piezoelectricity."]}, "run_times": {"this_property": ["r²SCAN DFPT Γ-point phonons, permittivity and Born charges with their ground state (28 atoms, 32 k-points, further k-points of its own for the field's response): 2.5 min on 4 vCPUs (AMD EPYC 9R45)."]}}